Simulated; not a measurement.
{"formula": "SrTcTeO6", "space_group": "P312", "property": "effective masses", "method": {"name": "r²SCAN without spin–orbit coupling or phonons, as the bare bands' conductivity masses, averaged over each edge's carriers at 300 K", "program": "The DFT code and BoltzTraP2 26.3.1", "known_error": "We have no test on magnets or on bands as narrow as its holes', whose masses depend strongly on the functional, and whose real carriers often hop as small polarons."}, "notes": ["A carrier's mass is the harmonic mean over directions.", "The distance to the next band is the least at one k-point, among the states within 0.1 eV of the edge.", "The masses are averaged over magnetic domains.", "Spin–orbit coupling on its heavy atoms can change the masses markedly.", "The moments are held in their order, which a real crystal may have lost at 300 K. Another order, even of nearly the same energy, can halve or double a heavy mass.", "Values are capped at 50 mₑ. A heavier mass is only rough, and the interpolation's noise can make it far too light.", "The remaining notes are on the crystal's structure and ground state.", "r²SCAN can choose the wrong magnetic order, or give one to a crystal that really has none."], "caution": "Some of these results are doubtful; see the notes after them.", "values": {"electron_mass_mₑ": 2.8, "electron_masses_by_direction_mₑ": {"in the ab plane": 2.0, "along c": 16}, "electron_density_of_states_mass_mₑ": 4.9, "effective_density_of_conduction_states_at_300_K_per_cm3": 2.7e+20, "distance_to_the_next_conduction_band_of_its_spin_eV": 0.41, "hole_mass_mₑ": 6.8, "hole_masses_by_direction_mₑ": {"in the ab plane": 4.6, "along c": "over 50"}, "hole_density_of_states_mass_mₑ": 12, "effective_density_of_valence_states_at_300_K_per_cm3": 1e+21, "distance_to_the_next_valence_band_of_its_spin_eV": 0.06}, "structure": {"cell": {"a": 5.265, "c": 5.353}, "sites": [["Sr", "1a", 0, 0, 0], ["Tc", "1d", "1/3", "2/3", 0.5], ["Te", "1f", "2/3", "1/3", 0.5], ["O", "6l", 0.3785, 0.0104, 0.7014]], "relaxed_in": "r²SCAN", "starting_structure": "a calculated one from the Alexandria database"}, "ground_state": {"method": "r²SCAN", "program": "dft", "energy_above_hull_meV_per_atom": 2, "magnetic_order": "antiferromagnetic"}, "notes_on_the_results": {"notes": ["Holes: 4.63 mₑ in the ab plane and 82 along c, with a harmonic mean of 6.75. Their density-of-states mass, with all bands and valleys, is 11.9 mₑ. At the edge's own wavevector, the next band of its spin lies 0.25 eV lower. Among the states within 0.1 eV of the edge, that vertical distance falls to about 0.06 eV.", "The gap of these bands, 1.67 eV, is well under HSE06's, 2.95, so their edges may be other states than the real ones, or have other shapes.", "The magnetic cell is twice as large as the crystal's primitive cell. That folds the bands, so the next band can be the same one, brought from another wavevector.", "The remaining notes are on the crystal's structure and ground state.", "A non-collinear magnetic order, of which none was calculated, is likely to be lower.", "Without a U, the gap in r²SCAN of a compound with moments on an open d shell can be several times too narrow."]}, "run_times": {"this_property": ["r²SCAN single point with band energies, 5 runs (18 atoms, 144 k-points, spin-polarised): from 39 s (bands at 72 k-points) to 2.0 min (bands at 320 k-points) on 16 vCPUs (Intel Xeon), summing to 6.9 min.", "BoltzTraP2, band interpolation and Boltzmann transport (18 atoms, 10 bands, 478 irreducible k-points): 10 s on 4 vCPUs (AMD EPYC).", "Together these used 1.8 vCPU-hours."]}}